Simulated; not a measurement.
{"formula": "ZrSeS", "space_group": "P3m1", "property": "second-order optical susceptibility", "method": {"name": "r²SCAN perturbation theory to third order, for the electrons at low frequency with the ions held, on the structure from r²SCAN+rVV10", "program": "The DFT code, with our own scripts for the figures over directions", "known_error": "In our tests on CdTe, ZnGeP₂, GaAs and ZnO, whose gaps in r²SCAN are under 1.5 eV, the largest entries were 1.2, 1.2, 1.35 and 3.2 times those measured with infrared light (ZnO's by Zu et al., arXiv:2304.14532), and a smaller entry was far rougher."}, "notes": ["The response has local fields but no excitons, and keeps r²SCAN's own gap, which is about 0.9 eV on its k-mesh, though a mesh can miss the band edges.", "d is half of χ⁽²⁾, in Voigt's notation with x along a and z along c. Symmetry, and Kleinman's at low frequency, gives the entries that aren't listed, and all change sign in the inverted crystal.", "A powder's d is Kurtz and Perry's root mean square over orientations, which ignores phase matching. The largest d is a size, without its sign."], "caution": "The crystal's structure or ground state is in some doubt; see the notes after the results.", "values": {"powder_d_pm_per_V": 49.6, "largest_d_with_pump_and_harmonic_polarised_alike_pm_per_V": 73.0, "light_polarised_for_that_d": "at θ = 79° from z and φ = −30° from x", "d_pm_per_V": {"d22": 68.8, "d33": -19.3, "d31": 14.6}, "refractive_indices_for_light_polarised": {"across c": 3.384, "along c": 2.374}, "miller_ratio_pm_per_V": 0.08}, "structure": {"cell": {"a": 3.731, "c": 6.029}, "sites": [["Zr", "1a", 0, 0, 0], ["Se", "1b", "1/3", "2/3", 0.2686], ["S", "1c", "2/3", "1/3", 0.7697]], "relaxed_in": "r²SCAN+rVV10", "starting_structure": "a calculated one from the Materials Project"}, "ground_state": {"method": "r²SCAN+rVV10", "program": "dft", "energy_above_hull_meV_per_atom": 0, "magnetic_order": "none"}, "notes_on_the_results": {"notes": ["Miller's ratio is the powder's d over the cube of the mean linear susceptibility. The run bounds its own numerical error at 0.01 pm/V in an entry of d.", "The remaining notes are on the crystal's structure and ground state.", "At its size, the gap in r²SCAN+rVV10 is typically 20 to 40% too narrow, by our tests, and can be under half the real one."]}, "run_times": {"this_property": ["r²SCAN DFPT Raman tensors and χ⁽²⁾ with their ground state (3 atoms, 144 k-points, 1,352-point k-mesh for the density and further k-points of its own for the field's response): 1.7 min on 16 vCPUs (AMD EPYC)."]}}